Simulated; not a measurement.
{"formula": "Hf2FeCoIr2Al2", "space_group": "P-4m2", "property": "magnetocrystalline anisotropy and orbital moments", "method": {"name": "r²SCAN with spin–orbit coupling, in the projected form, by second variation, summed by tetrahedra", "program": "dft", "known_error": "On 20 ferromagnetic metals in our tests, given their measured structures and orders, it had the measured easy direction for 16 and the anisotropy constant within a factor of two for 10, but another order can reverse its sign. r²SCAN has no unique form for spins that can tilt. On 60 random magnets with small cells, in the DFT code but with smearing, older PAW data and coarser k-meshes, the spin–orbit part in its multicollinear form, which we trust less, differed from the projected form's by a median of 21%, and had the other sign for 6. In the projected form, second variation came within 10% of self-consistent runs for 56 of the 58 of those that had both."}, "notes": ["In the calculated order, spins are opposed in all of the Co–Co pairs at 4.36 Å and in none at 6.17 Å. The real crystal's pattern can be another.", "With so heavy an element, second variation can be a third off a self-consistent result.", "The anisotropy is for 0 K, and includes the dipolar energy. We haven't tested the orbital moments against measurements.", "An element's sites are numbered as they come in the structure.", "The remaining notes are on the crystal's structure and ground state.", "r²SCAN puts the magnetic metals Cr, Fe and Co too low in energy beside many of their compounds, so one that has been made can seem unstable, most of all where that element is among its competing phases.", "r²SCAN can give a metal moments that are too large, or that the real one lacks, and can choose the wrong order."], "structure": {"cell": {"a": 4.361, "c": 6.171}, "sites": [["Hf", "2g", 0, 0.5, 0.2498], ["Fe", "1a", 0, 0, 0], ["Co", "1c", 0.5, 0.5, 0.5], ["Ir", "1b", 0.5, 0.5, 0], ["Ir", "1d", 0, 0, 0.5], ["Al", "2g", 0, 0.5, 0.7498]], "relaxed_in": "r²SCAN", "starting_structure": "a calculated one from the Open Quantum Materials Database"}, "values": {"anisotropy_constant_MJ_per_m3": 0.8, "anisotropy_energy_meV_per_magnetic_atom": 0.58, "easy_axis": "c", "direction_is_clear_of_the_k_point_error": true, "orbital_moments_μB": {"spins along c": {"Co": 0.038, "Ir1": 0.005}, "spins along a": {"Co": 0.037, "Ir1": 0.016}}}, "ground_state": {"method": "r²SCAN", "program": "dft", "energy_above_hull_meV_per_atom": 30, "magnetic_order": "antiferromagnetic"}, "notes_on_the_results": {"notes": ["Spin–orbit coupling is added to the collinear state by second variation. In r²SCAN the spin moments within atomic spheres are Co ±1.42, Ir1 ±0.09 μB.", "The easy axis is c. Spins at right angles to it, along a, cost 0.58 meV per magnetic atom more, so K = 0.80 MJ/m³, to within about 0.07 from the k-points and how they are summed.", "In meV per magnetic atom, the energy along a less that along c is made of +0.58 from spin–orbit coupling in second variation with smearing, +0.00 from removing the smearing and +0.00 from the dipolar fields between the atoms (without a sample's shape). Half the change in each element's spin–orbit energy is Hf +0.25, Fe +0.00, Co +0.06, Ir +0.15, Al +0.00. That splits what two elements cause together equally between them, and would add up to the first part if second order were exact.", "Orbital moments are means over a site's atoms, projected on orthogonalised (Löwdin) atomic orbitals, in second variation, and positive where parallel to the atom's spin.", "The dipolar part is summed over the spin density of the run without spin–orbit coupling. It leaves out each atom's field on itself, taking an atom to be all the points that lie nearest to it.", "In its projected form, r²SCAN sees the spin density only along the direction that is being tested, so a tilt of the spins away from that direction has no exchange field.", "The finest k-mesh has 5,832 points. The directions' energies are summed on it by tetrahedra, which have no smearing but converge more slowly with the k-mesh. The density, the spin and orbital moments and the elements' shares have a Gaussian smearing of 0.1 eV. The PAW data and the cutoff, of 627 eV, are the defaults of the DFT code."]}, "run_times": {"this_property": ["r²SCAN single point (16 atoms, 216 k-points, spin-polarised): 43 s on 8 vCPUs (Intel Xeon).", "NumPy and SciPy, dipolar sum over the spin density: 9 s on 8 vCPUs (Intel Xeon).", "r²SCAN single point with force-theorem magnetic anisotropy, continued from the converged state, 2 runs (16 atoms, 216 k-points, spin-polarised): 8.2 min (1,728-point k-mesh for the non-self-consistent bands) and 18 min (5,832-point k-mesh for the non-self-consistent bands) on 8 vCPUs (Intel Xeon).", "Together these used 3.7 vCPU-hours."]}}